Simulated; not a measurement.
{"formula": "Y2Ag2Ga3", "space_group": "Cmcm", "property": "Bader charges", "method": {"name": "r²SCAN, with Bader's analysis of the density", "program": "our DFT code", "known_error": "In our tests on over 100 crystals, our DFT code's and VASP's mean charges of an element differed by 0.01 e in the median, and by about 0.3 e at most, in perchlorates, where our DFT code's match a calculation with all the electrons."}, "notes": ["Sites are numbered by element in the order of the structure's list, and are given only where an element's atoms differ by 0.05 e or more.", "A Bader charge is not an oxidation state: in a salt it's usually smaller, and in an alloy it also counts how the atoms share the space.", "Our own script averages the atoms' charges, and gives any maximum of the density on a bond between two like atoms of a non-metal or metalloid to those atoms.", "Electrons between the atoms, as in an electride, count as an atom's unless the density has a maximum there."], "structure": {"cell": {"a": 4.233, "b": 18.68, "c": 7.256}, "sites": [["Y", "4c", 0, 0.0547, 0.25], ["Y", "4c", 0, 0.8454, 0.25], ["Ag", "8f", 0, 0.3131, 0.5551], ["Ga", "4c", 0, 0.2261, 0.25], ["Ga", "8f", 0, 0.4429, 0.0779]], "relaxed_in": "r²SCAN", "starting_structure": "a calculated one from the Alexandria database"}, "values": {"mean_charges_e": {"Y": 1.68, "Ag": -0.66, "Ga": -0.68}, "charges_of_unlike_sites_e": {"Ga1": -0.22, "Ga2": -0.91}, "mean_basin_volumes_Å3": {"Y": 16.8, "Ag": 22.0, "Ga": 21.9}}, "ground_state": {"method": "r²SCAN", "program": "our DFT code", "energy_above_hull_meV_per_atom": 43, "magnetic_order": "none"}, "run_times": {"this_property": ["Our DFT code, r²SCAN single point with Bader charges (14 atoms, 360 k-points): 21 s on 16 vCPUs (AMD EPYC)."]}}